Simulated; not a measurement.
{"formula": "SrAg2GaSn", "space_group": "I4mm", "property": "relaxed structure and formation energy", "method": {"name": "r²SCAN", "program": "dft", "known_error": "On alloys and other crystals with few anions or none in our tests, it missed measured formation enthalpies by 0.05 eV per atom and volumes by 1.5% on average. Its competing phases and elements may have used any of our builds. Put on one zero, their energies agreed within 0.13 meV per atom in nine of ten, but about one magnetic run in fifty ended in another state."}, "notes": ["A learned potential took the relaxation's first steps, and DFT finished it. No distortion of lower symmetry was looked for, except any that an order of spins or orbitals brings, so the crystal may be unstable against one.", "The values with spin–orbit coupling rest on a further run, with no atom moved. All the others leave it out.", "The hull is built from a list of measured and predicted phases of these elements, in the same method. Most of those were relaxed by a learned potential and then loosely by DFT, which in a few left the potential's cell as it was.", "In our tests the cohesive energies of 22 transition metals missed by 0.4 eV per atom on average, and a compound carries its elements' errors in proportion.", "The states at the Fermi level are averaged over about 0.1 eV.", "The formation energy is relative to fcc Sr (ferromagnetic in r²SCAN, unlike the real metal; the moments lower that metal by about 8 meV per Sr atom), fcc Ag, α-Ga and grey Sn.", "Our list of phases has no other structure of this formula, so none was compared.", "r²SCAN puts grey tin, the reference for Sn, about 0.1 eV per atom too far below white tin, the metal (against the real difference in Mehl et al., arXiv:2010.07168). So a metal's formation energy can be about 0.1 eV too high for each Sn atom, as our fit to measured intermetallics also finds, with a wide scatter. That changes its energy above the hull only where elemental Sn is a competing phase."], "structure": {"cell": {"a": 4.664, "c": 10.873}, "sites": [["Sr", "2a", 0, 0, 0], ["Ag", "4b", 0, 0.5, 0.2417], ["Ga", "2a", 0, 0, 0.6274], ["Sn", "2a", 0, 0, 0.3814]], "relaxed_in": "r²SCAN", "before_relaxation": {"source": "a calculated one from the Open Quantum Materials Database", "space_group": "I4mm", "cell": {"a": 4.711, "c": 11.002}, "sites": [["Sr", "2a", 0, 0, 0], ["Ag", "4b", 0, 0.5, 0.2414], ["Ga", "2a", 0, 0, 0.6267], ["Sn", "2a", 0, 0, 0.381]]}}, "values": {"formation_energy_eV_per_atom": -0.358, "energy_above_hull_meV_per_atom": 30, "cohesive_energy_eV_per_atom": 3.08, "band_gap_eV": 0.0, "states_at_fermi_level_per_eV_per_atom": 0.41, "unenhanced_sommerfeld_coefficient_mJ_per_K2_per_mol_of_atoms": 0.97, "density_g_per_cm3": 6.91, "volume_Å3_per_atom": 23.65, "magnetic_order": "none", "formation_energy_with_spin_orbit_eV_per_atom": -0.359, "band_gap_with_spin_orbit_eV": 0.0, "states_at_fermi_level_with_spin_orbit_per_eV_per_atom": 0.41, "dimensions_of_bonding": 3, "is_polar": true, "nearest_neighbours_Å": {"Ag–Ga": 2.64, "Ga–Sn": 2.67, "Sr–Ag": 3.51}, "neighbours": {"Sr": "8 Ag (4 at 3.51 and 4 at 3.65 Å), 4 Sn at 3.54 Å and 4 Ga at 3.58 Å [1 more Sn at 4.15 Å]", "Ag": "2 Ga at 2.64 Å, 2 Sn at 2.78 Å, 4 Ag at 3.30 Å and 4 Sr (2 at 3.51 and 2 at 3.65 Å) [distorted cuboctahedron]", "Ga": "4 Ag at 2.64 Å, 1 Sn at 2.67 Å and 4 Sr at 3.58 Å", "Sn": "1 Ga at 2.67 Å, 4 Ag at 2.78 Å and 4 Sr at 3.54 Å [1 more Sr at 4.15 Å]"}, "lowest_mixture_of_other_formulas": [{"formula": "SrAgSn", "space_group": "Imm2", "share_of_atoms": 0.3, "formation_energy_eV_per_atom": -0.578, "structure_is_by_analogy": true}, {"formula": "SrGa4", "space_group": "I4/mmm", "share_of_atoms": 0.25, "formation_energy_eV_per_atom": -0.479, "structure_is_from": "the Materials Project"}, {"formula": "SrAg2Sn2", "space_group": "I4/mmm", "share_of_atoms": 0.25, "formation_energy_eV_per_atom": -0.381, "structure_is_from": "the Materials Project"}, {"formula": "Ag", "share_of_atoms": 0.2}], "energy_above_that_mixture_meV_per_atom": 30}, "notes_on_the_results": {"notes": ["No lower state came from starting with parallel spins."]}, "run_times": {"relaxation_and_ground_state": ["The learned potential PET-MAD, first guess at the structure, which DFT may not use (5 atoms): 8 s on 4 vCPUs (AMD EPYC).", "r²SCAN single point, 5 runs (5 atoms): from 9 s (75 k-points, spin-polarised) to 19 s (864 k-points) on 4 vCPUs (AMD EPYC), summing to 63 s.", "r²SCAN relaxation (5 atoms, 400 k-points, 6 steps): 20 s on 4 vCPUs (AMD EPYC).", "r²SCAN relaxation (5 atoms, 864 k-points, 5 steps): 12 s on 16 vCPUs (AMD EPYC).", "r²SCAN single point with band energies (5 atoms, 400 k-points, bands at 172 k-points): 31 s on 4 vCPUs (AMD EPYC).", "r²SCAN single point with density of states (5 atoms, 147 k-points, 1,176-point k-mesh for the density of states): 15 s on 4 vCPUs (AMD EPYC).", "r²SCAN+SOC single point with density of states (5 atoms, 147 k-points, 1,176-point k-mesh for the density of states): 17 s on 16 vCPUs (AMD EPYC).", "Together these used 17 vCPU-minutes."]}}